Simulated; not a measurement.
{"formula": "Ba2GeS4", "space_group": "Pnma", "property": "relaxed structure and formation energy", "method": {"name": "r²SCAN+rVV10", "program": "dft", "known_error": "On compounds with a large volume per atom in our tests, it missed measured formation enthalpies by 0.06 eV per atom and volumes by 1.7% on average. Its competing phases and elements may have used one too. Put on one zero, their energies agreed within 0.13 meV per atom in nine of ten, but about one magnetic run in fifty ended in another state."}, "notes": ["The hull is built from a list of measured and predicted phases of these elements, in the same method. Most of those were relaxed by a learned potential and then loosely by DFT, which in a few left the potential's cell as it was.", "A label such as Ba1 counts that element's sites, in the structure's order.", "The formation energy is relative to bcc Ba, diamond Ge and orthorhombic S₈.", "A real form can lie above another if it is made at high pressure or temperature. DFT can also misrank two forms, as r²SCAN puts rutile above anatase, and hcp Co above bcc.", "The gap in r²SCAN+rVV10 is typically 20 to 30% too narrow, by our tests."], "values": {"formation_energy_eV_per_atom": -1.723, "energy_above_hull_meV_per_atom": 15, "cohesive_energy_eV_per_atom": 4.7, "band_gap_eV": 2.74, "gap_is_direct": true, "least_direct_gap_eV": 2.74, "density_g_per_cm3": 4.2, "volume_Å3_per_atom": 26.85, "magnetic_order": "none", "dimensions_of_bonding": 3, "is_polar": false, "nearest_neighbours_Å": {"Ge–S": 2.19, "Ba–S": 3.11}, "neighbours": {"Ba1": "9 S at 3.11 to 3.55 Å", "Ba2": "8 S at 3.21 to 3.55 Å [3 more S at 4.16 to 4.18 Å]", "Ge": "4 S (2 at 2.19, 1 at 2.20 and 1 at 2.21 Å) [GeS₄ tetrahedron, angles 104 to 116°]", "S1": "1 Ge at 2.20 Å and 4 Ba (1 at 3.21, 1 at 3.26 and 2 at 3.55 Å)", "S2": "1 Ge at 2.21 Å and 5 Ba at 3.11 to 3.55 Å", "S3": "1 Ge at 2.19 Å and 4 Ba at 3.21 to 3.33 Å"}, "shortest_distances_of_other_pairs_Å": {"Ba–Ge": 3.57}, "lowest_mixture_of_other_formulas": [{"formula": "Ba3GeS5", "space_group": "Pnma", "share_of_atoms": 0.643, "formation_energy_eV_per_atom": -1.904, "structure_is_from": "the Materials Project"}, {"formula": "BaGeS3", "space_group": "P2_1/c", "share_of_atoms": 0.357, "formation_energy_eV_per_atom": -1.35, "structure_is_from": "the Materials Project"}], "energy_above_that_mixture_meV_per_atom": -17}, "measured": ["Measured at an unlisted temperature: a = 8.959 Å, b = 6.885 Å and c = 12.218 Å (Revue de Chimie Minerale 7, 75, 1970; COD 1538526). The relaxed volume is 0.2% smaller. In the measured cell, the relaxed fractional coordinates put every atom within 0.30 Å of its measured place. One Ba atom's 8 nearest S in the measured crystal lie at a mean of 3.25 Å, and in the relaxed one the same atoms lie at a mean of 3.36 Å. One Ge atom's 4 nearest S in the measured crystal lie at a mean of 2.27 Å, and in the relaxed one the same atoms lie at a mean of 2.20 Å. Either the calculation or the measurement may be at fault, since published coordinates are often much less sure than the cell.", "Measured: density 4.15 g/cm³ (orthorhombic).", "Measured: density 4.19 g/cm³ (orthorhombic, calculated from X-ray cell).", "Measured: volume 26.92 Å³/atom (diffraction)."], "structure": {"cell": {"a": 8.963, "b": 6.831, "c": 12.279}, "sites": [["Ba", "4c", 0.0186, 0.25, 0.1704], ["Ba", "4c", 0.3738, 0.25, 0.9179], ["Ge", "4c", 0.2725, 0.25, 0.5754], ["S", "4c", 0.0161, 0.25, 0.9048], ["S", "4c", 0.1877, 0.25, 0.4062], ["S", "8d", 0.1743, 0.5131, 0.6471]], "relaxed_in": "r²SCAN+rVV10", "before_relaxation": {"source": "a measured one from the Crystallography Open Database", "space_group": "Pnma", "cell": {"a": 8.959, "b": 6.885, "c": 12.218}, "sites": [["Ba", "4c", 0.023, 0.25, 0.17], ["Ba", "4c", 0.373, 0.25, 0.916], ["Ge", "4c", 0.282, 0.25, 0.569], ["S", "4c", 0.026, 0.25, 0.904], ["S", "4c", 0.171, 0.25, 0.413], ["S", "8d", 0.156, 0.532, 0.63]]}}, "notes_on_the_results": {"notes": ["DFT reaches this structure both by itself and after a learned potential has taken the relaxation's first steps. No distortion of lower symmetry was looked for, except any that an order of spins or orbitals brings, so the crystal may be unstable against one.", "Through its 9 S, Ba1 shares faces with 4 Ba, edges with 6 Ba and 3 Ge, and corners with 5 Ba and 3 Ge. Through its 8 S, Ba2 shares faces with 4 Ba and 1 Ge, edges with 4 Ba and 2 Ge, and corners with 5 Ba and 1 Ge. Through its 4 S, Ge shares a face with 1 Ba, edges with 5 Ba, and corners with 4 Ba.", "The crystal lies 15 meV per atom above another structure of this formula, one built by analogy with a form of Sr₂GeS₄, in space group P2_1/m. That structure has a formation energy of −1.738 eV per atom and 27.3 Å³ per atom, and is listed with 14 atoms in its primitive cell. On its own mesh of k-points, that structure's gap is 2.8 eV in r²SCAN+rVV10.", "The relaxed crystal is itself among the listed phases, one from the Materials Project, and the Materials Project or the COD lists a sample in its space group.", "No moments survive from a start with parallel spins.", "The band gap is direct, at Γ."]}, "run_times": {"relaxation_and_ground_state": ["r²SCAN+rVV10 single point, 3 runs (28 atoms): from 11 s (48 k-points) to 14 s (18 k-points, spin-polarised) on 16 vCPUs (AMD EPYC), summing to 38 s.", "r²SCAN+rVV10 relaxation, 2 runs (28 atoms): 11 s (12 k-points, 6 steps) and 15 s (18 k-points, 7 steps) on 16 vCPUs (AMD EPYC).", "r²SCAN+rVV10 single point with band energies, 2 runs (28 atoms, 18 k-points): 13 s (bands at 19 k-points) and 18 s (bands at 44 k-points) on 16 vCPUs (AMD EPYC).", "Together these used 25 vCPU-minutes."]}}